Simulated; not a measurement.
{"formula": "SrGe3Cl8", "space_group": "Cm", "property": "band gap", "method": {"name": "HSE06, without phonons or spin–orbit coupling, but for the values that name the coupling", "program": "dft", "known_error": "In our tests on 31 oxides and halides of Zn, Cd, Ga, In, Ge, Sn or Sb, HSE06's gap was nearly always narrower than the measured one, by 0.55 eV on average."}, "notes": ["Coordinates of k are in the reciprocal axes of the conventional cell."], "caution": "The crystal's structure or ground state is in some doubt; see the notes after the results.", "values": {"band_gap_eV": 3.25, "gap_type": "indirect", "valence_top_at": "zone-boundary point k = (0.5, 0.5, 0)", "conduction_bottom_at": "zone-boundary point k = (0.5, 0.5, −0.5)", "least_direct_gap_eV": 3.29, "least_direct_gap_at": "zone-boundary point k = (0.5, 0.5, 0)", "band_gap_with_spin_orbit_eV": 3.23}, "structure": {"cell": {"a": 15.864, "b": 5.293, "c": 10.092, "beta": 128.26}, "sites": [["Sr", "2a", 0, 0, 0], ["Ge", "2a", 0.1215, 0, 0.5847], ["Ge", "2a", 0.3551, 0, 0.1161], ["Ge", "2a", 0.4591, 0, 0.6439], ["Cl", "2a", 0.1434, 0, 0.3818], ["Cl", "2a", 0.173, 0, 0.943], ["Cl", "2a", 0.3115, 0, 0.7909], ["Cl", "2a", 0.3373, 0, 0.35], ["Cl", "2a", 0.5777, 0, 1.0658], ["Cl", "2a", 0.6102, 0, 0.6292], ["Cl", "2a", 0.8576, 0, 0.0942], ["Cl", "2a", 0.9137, 0, 0.641]], "relaxed_in": "r²SCAN+rVV10", "starting_structure": "a calculated one from the Alexandria database"}, "ground_state": {"method": "r²SCAN+rVV10", "program": "dft", "energy_above_hull_meV_per_atom": 119, "band_gap_eV": 2.69, "magnetic_order": "none"}, "notes_on_the_results": {"notes": ["The gap with spin–orbit coupling is HSE06's, less the 0.02 eV that the coupling takes from the gap in r²SCAN on this structure.", "The remaining notes are on the crystal's structure and ground state.", "The crystal's relaxation moved far from the starting structure."]}, "run_times": {"this_property": ["HSE06 single point with band energies (12 atoms, 36 k-points, bands at 1 k-point): 72 s on 16 vCPUs (Intel Xeon).", "r²SCAN single point, 2 runs (12 atoms): 13 s (36 k-points) and 23 s (135 k-points) on 4 vCPUs (Intel Xeon).", "r²SCAN single point with band energies (12 atoms, 36 k-points, bands at 66 k-points): 15 s on 16 vCPUs (Intel Xeon).", "r²SCAN single point with band energies (12 atoms, 36 k-points, bands at 45 k-points): 38 s on 4 vCPUs (Intel Xeon).", "r²SCAN+SOC single point with band energies (12 atoms, 36 k-points, with a search for the band edges over many further k-points): 85 s on 16 vCPUs (Intel Xeon).", "Together these used 51 vCPU-minutes.", "Of these, the runs added for a study of the band edges with spin–orbit coupling (methods run: r²SCAN, r²SCAN+SOC) used 32 vCPU-minutes.", "A calculation may also rest on runs that weren't added for it."]}}